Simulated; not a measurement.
{"material": "amorphous Sc₀.₆Mg₀.₄O₁.₃ on InGaSb₂", "family": "amorphous insulators on silicon, germanium and other cubic channels", "design": {"channel": "InGaSb2", "host": "Sc", "guest": "Mg", "share": 0.4, "nitrogen": 0}, "what": "one periodic stack of amorphous Sc₀.₆Mg₀.₄O₁.₃ and InGaSb₂(001), with two interfaces", "formula": "Ga24In24Mg32Sc48O116Sb40", "method": "A stack is periodic, with two abrupt interfaces on InGaSb₂(001), and has no native oxide, interlayer, hydrogen or fixed charge. Both of the channel's faces end in Ga and In. The insulator has just enough extra anions to take the electrons of the faces' cut bonds. The channel is an unstrained, ordered cell of eight atoms, and not a random alloy. The insulator was melted and quenched between the faces by the learned potential PET-MAD, with every mass set to 25 u, under restraints that keep the channel whole, its back bonds free of anions, the anions apart and the film unpolarised. Then r²SCAN relaxed it for up to about eight steps at one k-point, with the channel's inner planes held, and lined up the two sides by the potentials at their atoms. The insulator's edges are medians over 6 cells of the glass alone, which PET-MAD quenched and r²SCAN relaxed. They are from PBE0 with 1/ε∞ of exact exchange, in one snapshot of PET-MAD's zero-point and 300 K vibrations. The channel's edges are HSE06's at r²SCAN's lattice, with the valence edge raised as spin–orbit coupling raises r²SCAN's. The code is our DFT code, but for the channel's lattice and spin–orbit shift and the glass's ε∞, which are VASP's.", "check_against_measurements": {"summary": "This method failed its check, against internal photoemission from one group on 12 channels and photoemission from seven groups on silicon. Between channels, a change in the insulator's conduction edge over the channel's valence edge was 0.68 eV off (root mean square), where 0.5 was allowed and predicting no change gives 0.70. A change of insulator was 0.69 eV off for electrons, against 0.64, and 0.87 for holes, against 0.92. Without silica, both were about twice as far off as predicting no change. Against internal photoemission, the conduction edges of insulators other than silica lay 0.5 eV too low on silicon, on average, and 0.5 eV too high on germanium. Barriers for holes were 0.7 eV too high on average, and Al₂O₃'s and HfO₂'s on silicon 0.9 to 2.3 eV too high. Nine of the alloy channels weren't compared, SiGe among them. The channel's gap, which the barrier for electrons subtracts, is unchecked, as are the density, the permittivity and the bonds.", "properties": {}}, "caveats": ["The potential feels no long-range field, and it sets where the ions near the interface end up, and so the interface's dipole. Melting eight pairs again in r²SCAN moved their mean barriers by up to 0.7 eV, and the standard errors leave that out.", "A stack has a gap if r²SCAN gives it over 0.3 eV at its one k-point. The others are averaged in, and the mean is unsound if they are the majority.", "By our own rule, a cell is partly crystallised if its cations' strongest Bragg peak is over half a perfect crystal's. Glassy ones have 0.15 to 0.4 of it, and some lie between.", "The hybrid's gaps of these glasses can miss those of real films by about 2 eV either way. Silica's is 9.9 eV against a measured 8.9 (Afanas'ev and Stesmans, 2000)."], "caution": "Some of these results are doubtful; see the notes after them.", "this_stack": {"electron_barrier_ev": 2.766, "hole_barrier_ev": 3.167, "r2scan_gap_at_one_k_point_ev": 0.989}, "mean_of_all_stacks": {"electron_barrier_ev": 3.097, "hole_barrier_ev": 2.835, "percent_with_a_gap": 100.0}, "partly_crystallised": false, "strongest_bragg_peak_of_the_cations": 0.192, "mean_atom_of_the_channel_faces": {"bonds_to_insulator_anions": 2.062, "bonds_to_insulator_cations": 0.25, "bonds_along_the_face": 0.0, "share_with_under_four_bonds": 0.0}, "largest_force_left_ev_angstrom": 0.053, "quench_ps": 14.1, "structure_from_learned_potential": {"lattice_angstrom": [[12.697, 0.0, 0.0], [0.0, 12.697, 0.0], [0.0, 0.0, 34.047]], "sites_fractional": [["Ga", 0.0152, 0.0349, 0.4634], ["In", 0.207, 0.2411, 0.4532], ["Ga", 0.0098, 0.5171, 0.458], ["In", 0.2152, 0.7173, 0.4623], ["Ga", 0.4589, 0.0931, 0.508], ["In", 0.7983, 0.303, 0.4728], ["Ga", 0.5561, 0.5273, 0.4759], ["In", 0.7229, 0.7548, 0.4659], ["Sb", 0.1095, 0.3907, 0.4085], ["Sb", 0.3879, 0.1262, 0.4291], ["Sb", 0.114, 0.8801, 0.4195], ["Sb", 0.3967, 0.6249, 0.4268], ["Sb", 0.6326, 0.3861, 0.4245], ["Sb", 0.8783, 0.1394, 0.4209], ["Sb", 0.5962, 0.8941, 0.4244], ["Sb", 0.8782, 0.6424, 0.4207], ["Ga", 0.9962, 0.249, 0.3704], ["In", 0.2586, 0.0043, 0.3759], ["Ga", 0.0009, 0.7545, 0.3727], ["In", 0.2658, 0.5129, 0.3729], ["Ga", 0.5005, 0.2494, 0.3779], ["In", 0.7433, 0.9934, 0.3754], ["Ga", 0.5057, 0.7564, 0.376], ["In", 0.7563, 0.507, 0.3733], ["Sb", 0.1164, 0.125, 0.3263], ["Sb", 0.3836, 0.375, 0.3263], ["Sb", 0.1164, 0.625, 0.3263], ["Sb", 0.3836, 0.875, 0.3263], ["Sb", 0.6164, 0.125, 0.3263], ["Sb", 0.8836, 0.375, 0.3263], ["Sb", 0.6164, 0.625, 0.3263], ["Sb", 0.8836, 0.875, 0.3263], ["Ga", 0.0, 0.0, 0.2797], ["In", 0.25, 0.25, 0.2797], ["Ga", 0.0, 0.5, 0.2797], ["In", 0.25, 0.75, 0.2797], ["Ga", 0.5, 0.0, 0.2797], ["In", 0.75, 0.25, 0.2797], ["Ga", 0.5, 0.5, 0.2797], ["In", 0.75, 0.75, 0.2797], ["Sb", 0.1164, 0.375, 0.2331], ["Sb", 0.3836, 0.125, 0.2331], ["Sb", 0.1164, 0.875, 0.2331], ["Sb", 0.3836, 0.625, 0.2331], ["Sb", 0.6164, 0.375, 0.2331], ["Sb", 0.8836, 0.125, 0.2331], ["Sb", 0.6164, 0.875, 0.2331], ["Sb", 0.8836, 0.625, 0.2331], ["Ga", 0.0, 0.25, 0.1865], ["In", 0.25, 0.0, 0.1865], ["Ga", 0.0, 0.75, 0.1865], ["In", 0.25, 0.5, 0.1865], ["Ga", 0.5, 0.25, 0.1865], ["In", 0.75, 0.0, 0.1865], ["Ga", 0.5, 0.75, 0.1865], ["In", 0.75, 0.5, 0.1865], ["Sb", 0.1164, 0.125, 0.1399], ["Sb", 0.3836, 0.375, 0.1399], ["Sb", 0.1164, 0.625, 0.1399], ["Sb", 0.3836, 0.875, 0.1399], ["Sb", 0.6164, 0.125, 0.1399], ["Sb", 0.8836, 0.375, 0.1399], ["Sb", 0.6164, 0.625, 0.1399], ["Sb", 0.8836, 0.875, 0.1399], ["Ga", 0.9954, 0.0019, 0.0927], ["In", 0.263, 0.2391, 0.0919], ["Ga", 0.0009, 0.5001, 0.0925], ["In", 0.2564, 0.7442, 0.0925], ["Ga", 0.5015, 0.0038, 0.0908], ["In", 0.7589, 0.2388, 0.0897], ["Ga", 0.4919, 0.5068, 0.0934], ["In", 0.759, 0.7437, 0.0928], ["Sb", 0.1199, 0.3685, 0.0502], ["Sb", 0.4057, 0.135, 0.0398], ["Sb", 0.1163, 0.8719, 0.0511], ["Sb", 0.3888, 0.6284, 0.0406], ["Sb", 0.6179, 0.3868, 0.0484], ["Sb", 0.8859, 0.1107, 0.0368], ["Sb", 0.6381, 0.8809, 0.0477], ["Sb", 0.8937, 0.6274, 0.0409], ["Ga", 0.0307, 0.2321, 0.9999], ["In", 0.2307, 0.0253, 0.0116], ["Ga", 0.015, 0.7607, 0.9954], ["In", 0.2649, 0.4711, 0.002], ["Ga", 0.5085, 0.3201, 0.9884], ["In", 0.8011, 0.9278, 0.9883], ["Ga", 0.5289, 0.758, 0.0008], ["In", 0.7127, 0.5437, 0.0031], ["O", 0.6261, 0.2086, 0.8588], ["O", 0.8418, 0.8608, 0.5945], ["Sc", 0.5727, 0.9028, 0.9219], ["Mg", 0.4508, 0.6306, 0.8936], ["Mg", 0.2615, 0.3778, 0.7629], ["O", 0.2766, 0.5104, 0.7967], ["O", 0.625, 0.6429, 0.4969], ["O", 0.5234, 0.4364, 0.5171], ["O", 0.8112, 0.9565, 0.7416], ["Mg", 0.1064, 0.7875, 0.7714], ["O", 0.0181, 0.6384, 0.7872], ["Mg", 0.0877, 0.8862, 0.9297], ["O", 0.6018, 0.5661, 0.8915], ["O", 0.6147, 0.5222, 0.7712], ["O", 0.5589, 0.3298, 0.6688], ["Mg", 0.0937, 0.8885, 0.5267], ["Mg", 0.849, 0.946, 0.5399], ["O", 0.5952, 0.7278, 0.7954], ["Mg", 0.2082, 0.621, 0.9238], ["Sc", 0.3006, 0.0758, 0.6618], ["O", 0.005, 0.5456, 0.666], ["Sc", 0.3938, 0.4735, 0.8327], ["Mg", 0.382, 0.2031, 0.5897], ["O", 0.6246, 0.4447, 0.5888], ["Sc", 0.851, 0.563, 0.6865], ["Sc", 0.8009, 0.993, 0.6262], ["Sc", 0.527, 0.9647, 0.6027], ["O", 0.3544, 0.3084, 0.8103], ["Mg", 0.2283, 0.408, 0.547], ["O", 0.0858, 0.0406, 0.7243], ["O", 0.2053, 0.2297, 0.7485], ["Sc", 0.2893, 0.5429, 0.6208], ["O", 0.3496, 0.6832, 0.6521], ["O", 0.058, 0.0367, 0.9055], ["Mg", 0.4998, 0.9853, 0.7859], ["O", 0.7488, 0.6511, 0.5821], ["O", 0.9707, 0.9711, 0.5079], ["O", 0.84, 0.9792, 0.861], ["O", 0.082, 0.3073, 0.6737], ["O", 0.74, 0.8891, 0.6683], ["O", 0.7672, 0.2743, 0.5344], ["O", 0.5475, 0.4208, 0.8433], ["O", 0.431, 0.9019, 0.8849], ["O", 0.9297, 0.4128, 0.4871], ["Mg", 0.7686, 0.4957, 0.591], ["O", 0.6284, 0.9466, 0.8178], ["O", 0.7965, 0.5554, 0.8194], ["O", 0.1267, 0.1154, 0.4825], ["Mg", 0.6492, 0.1576, 0.7639], ["Mg", 0.9055, 0.2004, 0.7824], ["O", 0.4129, 0.2559, 0.8825], ["Sc", 0.4846, 0.5067, 0.569], ["Sc", 0.6819, 0.8428, 0.7733], ["O", 0.1511, 0.1113, 0.6405], ["Sc", 0.8589, 0.3893, 0.9332], ["Mg", 0.336, 0.7038, 0.5561], ["Sc", 0.7262, 0.7522, 0.6326], ["O", 0.9809, 0.0738, 0.8032], ["Sc", 0.1475, 0.578, 0.822], ["Mg", 0.1313, 0.7853, 0.8535], ["O", 0.7737, 0.2306, 0.6333], ["O", 0.3595, 0.4913, 0.8882], ["Sc", 0.8412, 0.9856, 0.7993], ["Sc", 0.0151, 0.4894, 0.6069], ["Sc", 0.3268, 0.3646, 0.9181], ["Mg", 0.6133, 0.213, 0.6336], ["Sc", 0.4014, 0.3609, 0.675], ["O", 0.5013, 0.1381, 0.7846], ["Mg", 0.8451, 0.8477, 0.8965], ["Sc", 0.3497, 0.1733, 0.7579], ["Sc", 0.1798, 0.1051, 0.9265], ["O", 0.3258, 0.1186, 0.5328], ["Mg", 0.9889, 0.6707, 0.9057], ["Sc", 0.6219, 0.9793, 0.6892], ["O", 0.0068, 0.7665, 0.5342], ["O", 0.625, 0.6658, 0.9765], ["O", 0.4744, 0.9794, 0.5424], ["Sc", 0.3362, 0.8485, 0.9287], ["O", 0.9622, 0.4741, 0.9052], ["O", 0.2121, 0.7205, 0.8082], ["Mg", 0.085, 0.1976, 0.7138], ["O", 0.2076, 0.6681, 0.5933], ["O", 0.9026, 0.3973, 0.5822], ["O", 0.4943, 0.8945, 0.66], ["O", 0.1498, 0.3104, 0.5099], ["Sc", 0.3203, 0.9747, 0.5639], ["Mg", 0.0001, 0.7023, 0.6441], ["Sc", 0.172, 0.1643, 0.5381], ["O", 0.9812, 0.308, 0.957], ["O", 0.737, 0.475, 0.9479], ["O", 0.9352, 0.0259, 0.654], ["O", 0.2853, 0.4851, 0.6844], ["Sc", 0.2852, 0.2051, 0.8517], ["Mg", 0.5311, 0.8247, 0.8407], ["O", 0.5547, 0.1946, 0.5042], ["O", 0.4364, 0.4776, 0.627], ["O", 0.0879, 0.7127, 0.9517], ["O", 0.4079, 0.3229, 0.7325], ["O", 0.7836, 0.3631, 0.8801], ["O", 0.4413, 0.6322, 0.8337], ["O", 0.8656, 0.5324, 0.7445], ["O", 0.1964, 0.275, 0.8999], ["O", 0.7326, 0.3718, 0.7185], ["Sc", 0.1222, 0.8968, 0.6995], ["Mg", 0.6041, 0.5864, 0.8267], ["O", 0.8246, 0.8183, 0.8025], ["O", 0.2227, 0.7716, 0.522], ["Sc", 0.691, 0.6781, 0.9197], ["O", 0.5291, 0.2366, 0.586], ["Sc", 0.7859, 0.2436, 0.6935], ["Sc", 0.5866, 0.6458, 0.7375], ["O", 0.8584, 0.71, 0.6658], ["Mg", 0.6313, 0.7216, 0.5499], ["O", 0.6046, 0.0462, 0.9079], ["O", 0.3756, 0.3638, 0.9754], ["Mg", 0.6853, 0.0529, 0.8578], ["Sc", 0.1281, 0.4504, 0.6858], ["O", 0.1448, 0.1532, 0.9831], ["O", 0.6361, 0.0503, 0.6299], ["O", 0.1093, 0.5984, 0.4851], ["Mg", 0.1315, 0.0384, 0.7813], ["Mg", 0.7438, 0.27, 0.8312], ["Sc", 0.3035, 0.9516, 0.8488], ["O", 0.837, 0.6908, 0.9033], ["O", 0.2331, 0.8411, 0.7371], ["O", 0.8676, 0.0699, 0.5783], ["Sc", 0.2453, 0.7908, 0.6306], ["O", 0.8666, 0.3478, 0.8011], ["O", 0.9799, 0.6346, 0.5914], ["O", 0.6398, 0.3069, 0.7839], ["Sc", 0.0331, 0.0604, 0.6065], ["O", 0.3229, 0.2407, 0.6492], ["O", 0.3586, 0.8361, 0.5905], ["O", 0.2233, 0.9581, 0.9555], ["Sc", 0.4896, 0.7458, 0.627], ["O", 0.0004, 0.8316, 0.8835], ["O", 0.001, 0.8257, 0.7276], ["O", 0.4282, 0.7064, 0.7365], ["O", 0.7289, 0.8666, 0.9381], ["O", 0.1188, 0.4394, 0.7436], ["Sc", 0.6004, 0.3015, 0.5411], ["Sc", 0.8935, 0.4592, 0.8499], ["Sc", 0.3629, 0.7215, 0.7915], ["Sc", 0.1046, 0.6509, 0.5449], ["O", 0.7675, 0.8111, 0.5221], ["O", 0.6032, 0.6685, 0.6553], ["O", 0.7426, 0.7178, 0.7374], ["O", 0.3801, 0.0538, 0.6103], ["O", 0.0334, 0.2131, 0.5779], ["Mg", 0.5646, 0.3818, 0.7315], ["O", 0.2502, 0.2737, 0.5751], ["Mg", 0.9294, 0.036, 0.7135], ["O", 0.4045, 0.8718, 0.8064], ["Sc", 0.1695, 0.2683, 0.6266], ["Sc", 0.6296, 0.4143, 0.8978], ["O", 0.1507, 0.0018, 0.5643], ["O", 0.1115, 0.9098, 0.816], ["Sc", 0.8517, 0.2325, 0.5833], ["Sc", 0.0046, 0.9793, 0.8565], ["O", 0.2741, 0.0856, 0.8069], ["O", 0.3419, 0.6943, 0.9269], ["O", 0.9177, 0.193, 0.7247], ["O", 0.5922, 0.769, 0.8889], ["Sc", 0.8718, 0.7353, 0.5611], ["Sc", 0.8562, 0.6743, 0.7844], ["Sc", 0.9945, 0.4749, 0.7717], ["Sc", 0.5167, 0.2708, 0.8226], ["O", 0.3674, 0.0511, 0.7171], ["Sc", 0.3773, 0.8866, 0.7121], ["O", 0.0989, 0.8129, 0.6484], ["O", 0.164, 0.44, 0.6227], ["O", 0.6772, 0.1332, 0.7073], ["Sc", 0.5983, 0.4818, 0.6499], ["O", 0.5196, 0.5181, 0.7032], ["Sc", 0.7481, 0.4377, 0.7711], ["O", 0.2858, 0.0772, 0.8848], ["O", 0.7603, 0.4992, 0.6487], ["O", 0.2728, 0.9189, 0.6672], ["O", 0.221, 0.8633, 0.8872], ["Sc", 0.0083, 0.3604, 0.5329], ["Mg", 0.3856, 0.5976, 0.6988], ["O", 0.5688, 0.3077, 0.9395], ["Mg", 0.539, 0.1821, 0.9055], ["O", 0.6079, 0.8271, 0.5962], ["O", 0.4732, 0.8535, 0.9655], ["Mg", 0.8468, 0.822, 0.7089], ["O", 0.0864, 0.4813, 0.5522], ["O", 0.1209, 0.6365, 0.8755], ["O", 0.7701, 0.1334, 0.8019], ["O", 0.2018, 0.4712, 0.9444], ["O", 0.3238, 0.5216, 0.5605], ["Mg", 0.0882, 0.3826, 0.9222], ["O", 0.5588, 0.9182, 0.7384], ["O", 0.4874, 0.6646, 0.5709], ["O", 0.0389, 0.4558, 0.827], ["O", 0.9472, 0.8698, 0.9683]]}, "structure_after_r2scan": {"lattice_angstrom": [[12.697, 0.0, 0.0], [0.0, 12.697, 0.0], [0.0, 0.0, 34.047]], "sites_fractional": [["Ga", 0.0076, 0.0259, 0.4628], ["In", 0.1966, 0.2357, 0.4548], ["Ga", 0.9997, 0.5102, 0.4571], ["In", 0.2037, 0.7101, 0.4624], ["Ga", 0.4482, 0.0902, 0.5089], ["In", 0.7858, 0.296, 0.4726], ["Ga", 0.5419, 0.5231, 0.4751], ["In", 0.7135, 0.7481, 0.4654], ["Sb", 0.1059, 0.3863, 0.4089], ["Sb", 0.3807, 0.1293, 0.4299], ["Sb", 0.1104, 0.8755, 0.4191], ["Sb", 0.3892, 0.6256, 0.4272], ["Sb", 0.6253, 0.3834, 0.4243], ["Sb", 0.8746, 0.1378, 0.421], ["Sb", 0.5907, 0.8908, 0.4239], ["Sb", 0.8725, 0.6412, 0.4206], ["Ga", 0.9933, 0.2466, 0.3702], ["In", 0.2571, 0.003, 0.3765], ["Ga", 0.9975, 0.7519, 0.3722], ["In", 0.2629, 0.5094, 0.3733], ["Ga", 0.4976, 0.2477, 0.3778], ["In", 0.741, 0.9916, 0.3759], ["Ga", 0.5029, 0.7541, 0.3751], ["In", 0.7527, 0.5032, 0.3735], ["Sb", 0.1164, 0.125, 0.3263], ["Sb", 0.3836, 0.375, 0.3263], ["Sb", 0.1164, 0.625, 0.3263], ["Sb", 0.3836, 0.875, 0.3263], ["Sb", 0.6164, 0.125, 0.3263], ["Sb", 0.8836, 0.375, 0.3263], ["Sb", 0.6164, 0.625, 0.3263], ["Sb", 0.8836, 0.875, 0.3263], ["Ga", 0.0, 0.0, 0.2797], ["In", 0.25, 0.25, 0.2797], ["Ga", 0.0, 0.5, 0.2797], ["In", 0.25, 0.75, 0.2797], ["Ga", 0.5, 0.0, 0.2797], ["In", 0.75, 0.25, 0.2797], ["Ga", 0.5, 0.5, 0.2797], ["In", 0.75, 0.75, 0.2797], ["Sb", 0.1164, 0.375, 0.2331], ["Sb", 0.3836, 0.125, 0.2331], ["Sb", 0.1164, 0.875, 0.2331], ["Sb", 0.3836, 0.625, 0.2331], ["Sb", 0.6164, 0.375, 0.2331], ["Sb", 0.8836, 0.125, 0.2331], ["Sb", 0.6164, 0.875, 0.2331], ["Sb", 0.8836, 0.625, 0.2331], ["Ga", 0.0, 0.25, 0.1865], ["In", 0.25, 0.0, 0.1865], ["Ga", 0.0, 0.75, 0.1865], ["In", 0.25, 0.5, 0.1865], ["Ga", 0.5, 0.25, 0.1865], ["In", 0.75, 0.0, 0.1865], ["Ga", 0.5, 0.75, 0.1865], ["In", 0.75, 0.5, 0.1865], ["Sb", 0.1164, 0.125, 0.1399], ["Sb", 0.3836, 0.375, 0.1399], ["Sb", 0.1164, 0.625, 0.1399], ["Sb", 0.3836, 0.875, 0.1399], ["Sb", 0.6164, 0.125, 0.1399], ["Sb", 0.8836, 0.375, 0.1399], ["Sb", 0.6164, 0.625, 0.1399], ["Sb", 0.8836, 0.875, 0.1399], ["Ga", 0.9967, 0.9995, 0.0936], ["In", 0.261, 0.2416, 0.0916], ["Ga", 0.0, 0.4992, 0.0927], ["In", 0.2596, 0.7411, 0.0935], ["Ga", 0.5049, 0.0009, 0.0906], ["In", 0.7566, 0.2403, 0.09], ["Ga", 0.4943, 0.5034, 0.0931], ["In", 0.7562, 0.7458, 0.0925], ["Sb", 0.1119, 0.3635, 0.0496], ["Sb", 0.4017, 0.1309, 0.0389], ["Sb", 0.1173, 0.8674, 0.0529], ["Sb", 0.3848, 0.6204, 0.0407], ["Sb", 0.6139, 0.38, 0.0467], ["Sb", 0.8817, 0.1053, 0.0392], ["Sb", 0.6342, 0.8795, 0.0459], ["Sb", 0.8893, 0.6231, 0.0413], ["Ga", 0.0222, 0.2223, 0.0005], ["In", 0.2254, 0.0187, 0.0111], ["Ga", 0.0123, 0.7565, 0.9983], ["In", 0.2573, 0.4638, 0.0018], ["Ga", 0.4961, 0.3033, 0.9893], ["In", 0.8038, 0.9309, 0.9885], ["Ga", 0.5241, 0.7482, 0.0018], ["In", 0.7101, 0.537, 0.0021], ["O", 0.6099, 0.1974, 0.8583], ["O", 0.8293, 0.851, 0.5942], ["Sc", 0.573, 0.893, 0.9234], ["Mg", 0.4205, 0.6078, 0.8929], ["Mg", 0.2403, 0.365, 0.7634], ["O", 0.2544, 0.4934, 0.7977], ["O", 0.6151, 0.6372, 0.4956], ["O", 0.5118, 0.4313, 0.5161], ["O", 0.7942, 0.9434, 0.7416], ["Mg", 0.0886, 0.7763, 0.7717], ["O", 0.0026, 0.6312, 0.7873], ["Mg", 0.0731, 0.8812, 0.9314], ["O", 0.576, 0.5621, 0.8917], ["O", 0.5991, 0.5119, 0.7714], ["O", 0.5438, 0.3218, 0.6688], ["Mg", 0.081, 0.88, 0.5262], ["Mg", 0.8356, 0.9403, 0.5389], ["O", 0.5772, 0.7185, 0.7956], ["Mg", 0.1864, 0.6106, 0.9255], ["Sc", 0.2867, 0.0658, 0.6621], ["O", 0.9888, 0.535, 0.6655], ["Sc", 0.3752, 0.4584, 0.8313], ["Mg", 0.3685, 0.196, 0.5909], ["O", 0.6099, 0.4344, 0.5877], ["Sc", 0.8355, 0.5516, 0.6864], ["Sc", 0.7865, 0.9823, 0.6258], ["Sc", 0.5132, 0.9587, 0.6027], ["O", 0.3398, 0.294, 0.8101], ["Mg", 0.2111, 0.3985, 0.5481], ["O", 0.0704, 0.0289, 0.7249], ["O", 0.1887, 0.218, 0.7496], ["Sc", 0.275, 0.5337, 0.6206], ["O", 0.335, 0.6756, 0.6515], ["O", 0.0511, 0.0289, 0.9042], ["Mg", 0.4868, 0.9751, 0.7845], ["O", 0.7346, 0.6428, 0.5808], ["O", 0.9597, 0.9652, 0.5075], ["O", 0.8206, 0.9719, 0.8599], ["O", 0.0693, 0.2958, 0.6742], ["O", 0.725, 0.8783, 0.6675], ["O", 0.7568, 0.2682, 0.5343], ["O", 0.5325, 0.4115, 0.8435], ["O", 0.4283, 0.8778, 0.8854], ["O", 0.9164, 0.4082, 0.486], ["Mg", 0.7533, 0.4875, 0.5906], ["O", 0.6168, 0.9408, 0.8157], ["O", 0.7819, 0.5449, 0.8195], ["O", 0.1194, 0.1059, 0.4819], ["Mg", 0.6335, 0.1482, 0.7637], ["Mg", 0.8904, 0.1921, 0.7826], ["O", 0.3996, 0.2498, 0.8829], ["Sc", 0.4696, 0.4992, 0.5682], ["Sc", 0.6676, 0.8333, 0.7728], ["O", 0.1376, 0.0992, 0.641], ["Sc", 0.842, 0.3737, 0.9327], ["Mg", 0.3213, 0.6954, 0.5556], ["Sc", 0.7113, 0.741, 0.6315], ["O", 0.964, 0.0658, 0.8038], ["Sc", 0.1314, 0.5696, 0.8235], ["Mg", 0.1174, 0.7793, 0.8538], ["O", 0.76, 0.2232, 0.6335], ["O", 0.3367, 0.4758, 0.8863], ["Sc", 0.8242, 0.9778, 0.7991], ["Sc", 0.0003, 0.4822, 0.6063], ["Sc", 0.311, 0.3523, 0.9188], ["Mg", 0.6, 0.2059, 0.6336], ["Sc", 0.3862, 0.3522, 0.6753], ["O", 0.4854, 0.1278, 0.7845], ["Mg", 0.8059, 0.8309, 0.8881], ["Sc", 0.3337, 0.1631, 0.7588], ["Sc", 0.1731, 0.0932, 0.9266], ["O", 0.3126, 0.1108, 0.5322], ["Mg", 0.9751, 0.6769, 0.9072], ["Sc", 0.6078, 0.9693, 0.6886], ["O", 0.9933, 0.7581, 0.5328], ["O", 0.6223, 0.6601, 0.9767], ["O", 0.4639, 0.9754, 0.5429], ["Sc", 0.3283, 0.8338, 0.9293], ["O", 0.9481, 0.4492, 0.9043], ["O", 0.1985, 0.7106, 0.8087], ["Mg", 0.0695, 0.1863, 0.7145], ["O", 0.1931, 0.6585, 0.5928], ["O", 0.8893, 0.3888, 0.582], ["O", 0.4796, 0.8866, 0.659], ["O", 0.1326, 0.3008, 0.5104], ["Sc", 0.3082, 0.9673, 0.5633], ["Mg", 0.9827, 0.6947, 0.644], ["Sc", 0.1576, 0.154, 0.5384], ["O", 0.9651, 0.2943, 0.9582], ["O", 0.725, 0.4742, 0.9446], ["O", 0.9199, 0.0166, 0.6541], ["O", 0.2707, 0.4772, 0.6831], ["Sc", 0.2725, 0.193, 0.8526], ["Mg", 0.5281, 0.8183, 0.8419], ["O", 0.5456, 0.1899, 0.5039], ["O", 0.422, 0.4683, 0.6262], ["O", 0.0767, 0.7076, 0.9529], ["O", 0.3914, 0.3129, 0.7326], ["O", 0.7635, 0.353, 0.8798], ["O", 0.4222, 0.6177, 0.8332], ["O", 0.8496, 0.5245, 0.7445], ["O", 0.1829, 0.2603, 0.9002], ["O", 0.7207, 0.3635, 0.7182], ["Sc", 0.1078, 0.8863, 0.6997], ["Mg", 0.5827, 0.5748, 0.8267], ["O", 0.8066, 0.8075, 0.8043], ["O", 0.2092, 0.7635, 0.5217], ["Sc", 0.6806, 0.6585, 0.9191], ["O", 0.516, 0.2279, 0.5856], ["Sc", 0.7717, 0.2334, 0.6937], ["Sc", 0.5698, 0.6368, 0.7391], ["O", 0.8412, 0.6986, 0.6658], ["Mg", 0.6172, 0.7149, 0.549], ["O", 0.588, 0.0367, 0.9073], ["O", 0.3675, 0.3587, 0.9751], ["Mg", 0.6693, 0.0445, 0.8573], ["Sc", 0.113, 0.4408, 0.685], ["O", 0.1375, 0.1452, 0.9829], ["O", 0.623, 0.0426, 0.6302], ["O", 0.0995, 0.5906, 0.4845], ["Mg", 0.1139, 0.026, 0.7826], ["Mg", 0.7273, 0.2605, 0.8311], ["Sc", 0.3011, 0.9423, 0.851], ["O", 0.8248, 0.6757, 0.9027], ["O", 0.2184, 0.8301, 0.7372], ["O", 0.8521, 0.0609, 0.5782], ["Sc", 0.2298, 0.7826, 0.6297], ["O", 0.8495, 0.3379, 0.8019], ["O", 0.9649, 0.6278, 0.591], ["O", 0.6234, 0.2976, 0.7833], ["Sc", 0.0196, 0.0495, 0.607], ["O", 0.308, 0.2313, 0.6494], ["O", 0.3438, 0.8281, 0.5897], ["O", 0.216, 0.9476, 0.9555], ["Sc", 0.4743, 0.7396, 0.6258], ["O", 0.983, 0.8257, 0.8851], ["O", 0.9853, 0.8139, 0.7262], ["O", 0.4121, 0.698, 0.7368], ["O", 0.7299, 0.8724, 0.9403], ["O", 0.1023, 0.4296, 0.7424], ["Sc", 0.5895, 0.2971, 0.5415], ["Sc", 0.8785, 0.4478, 0.8502], ["Sc", 0.3496, 0.716, 0.7922], ["Sc", 0.0904, 0.6426, 0.5445], ["O", 0.7548, 0.8059, 0.5213], ["O", 0.5867, 0.6573, 0.6523], ["O", 0.7256, 0.7079, 0.7378], ["O", 0.366, 0.0454, 0.6104], ["O", 0.0202, 0.2011, 0.5795], ["Mg", 0.5497, 0.373, 0.7313], ["O", 0.2358, 0.2632, 0.5753], ["Mg", 0.9142, 0.0246, 0.7138], ["O", 0.3937, 0.8643, 0.807], ["Sc", 0.1537, 0.2566, 0.6267], ["Sc", 0.6126, 0.4072, 0.8981], ["O", 0.1386, 0.9926, 0.5642], ["O", 0.0838, 0.8953, 0.8151], ["Sc", 0.8393, 0.2232, 0.5839], ["Sc", 0.9856, 0.9689, 0.8573], ["O", 0.2573, 0.0736, 0.8088], ["O", 0.3234, 0.6793, 0.9275], ["O", 0.9023, 0.1821, 0.7249], ["O", 0.6263, 0.779, 0.885], ["Sc", 0.858, 0.7276, 0.5599], ["Sc", 0.8391, 0.664, 0.7849], ["Sc", 0.9806, 0.4705, 0.7713], ["Sc", 0.5018, 0.2602, 0.8224], ["O", 0.3519, 0.0403, 0.7176], ["Sc", 0.3622, 0.8756, 0.7119], ["O", 0.0833, 0.8046, 0.6477], ["O", 0.1486, 0.4296, 0.6219], ["O", 0.6625, 0.1236, 0.7072], ["Sc", 0.5821, 0.4745, 0.6493], ["O", 0.5041, 0.5102, 0.7029], ["Sc", 0.7333, 0.4278, 0.7714], ["O", 0.288, 0.0675, 0.8871], ["O", 0.7441, 0.4908, 0.648], ["O", 0.2583, 0.9083, 0.6673], ["O", 0.2138, 0.8547, 0.8863], ["Sc", 0.9908, 0.354, 0.5322], ["Mg", 0.3703, 0.5901, 0.6983], ["O", 0.5584, 0.2986, 0.9398], ["Mg", 0.5244, 0.1735, 0.9057], ["O", 0.5939, 0.8198, 0.5955], ["O", 0.4674, 0.8363, 0.9643], ["Mg", 0.8304, 0.8106, 0.7084], ["O", 0.0705, 0.4743, 0.5514], ["O", 0.1022, 0.6306, 0.8766], ["O", 0.7545, 0.1253, 0.801], ["O", 0.1869, 0.4587, 0.945], ["O", 0.3091, 0.5114, 0.5599], ["Mg", 0.0735, 0.3665, 0.9238], ["O", 0.5436, 0.906, 0.7373], ["O", 0.4725, 0.657, 0.5695], ["O", 0.0229, 0.4481, 0.8261], ["O", 0.9528, 0.8728, 0.9742]]}, "definitions": "The barrier for holes is the channel's valence edge less the insulator's, and that for electrons is the insulator's conduction edge less the channel's. By our own rule, the glass's valence edge passes over one filled level for every 20 anions, which in oxides usually puts it 0.2 to 0.7 eV under the highest, and with nitrogen can put it further. Its conduction edge passes over up to as many empty levels that are spread over fewer than ten atoms.", "notes_on_the_results": {"caveats": ["The channel has next to no gap in this calculation, and any that the real one has would lower the barrier for electrons."]}, "run_times": ["r²SCAN and HSE06 on the channel's crystal in our DFT code (8 atoms): 296 s on 16 vCPUs (Intel Xeon).", "melt, quench and vibrations of the glass with PET-MAD, 6 runs (115 atoms): 2,374 to 2,617 s each on 4 vCPUs (AMD EPYC).", "r²SCAN relaxation of the glass in our DFT code, 6 runs (115 atoms): 91 to 563 s each on 16 vCPUs (AMD EPYC, Intel Xeon).", "levels of the glass in our DFT code, once with HSE06 and twice with dielectric-dependent PBE0, 6 runs (115 atoms): 310 to 725 s each on 16 vCPUs (AMD EPYC, Intel Xeon).", "melt and quench of the insulator on the channel with PET-MAD, 10 runs (284 atoms): 1,223 to 1,966 s each on 16 vCPUs (AMD EPYC).", "r²SCAN relaxation of the stack in our DFT code, 10 runs (284 atoms): 447 to 1,170 s each on 16 vCPUs (AMD EPYC, Intel Xeon)."]}